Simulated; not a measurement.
{"formula": "Sc2InSe4", "space_group": "Cmcm", "property": "band gap", "method": {"name": "HSE06, without phonons or spin–orbit coupling, but for the values that name the coupling", "program": "dft", "known_error": "In our tests HSE06 closed several narrow gaps, of up to 0.3 eV, and an optical one of 0.75 eV. A zero can also be false where the real crystal has a lower symmetry."}, "notes": ["The calculation keeps the crystal's symmetry, so it could miss a gap that needs orbitals or charges to order, or atoms to pair."], "values": {"band_gap_eV": 0.0, "band_gap_with_spin_orbit_eV": 0.0}, "structure": {"cell": {"a": 3.829, "b": 12.826, "c": 13.564}, "sites": [["Sc", "8f", 0, 0.3645, 0.0648], ["In", "4c", 0, 0.1046, 0.25], ["Se", "4a", 0, 0, 0], ["Se", "4c", 0, 0.4477, 0.25], ["Se", "8f", 0, 0.272, 0.6141]], "relaxed_in": "r²SCAN", "starting_structure": "a calculated one from the Alexandria database"}, "ground_state": {"method": "r²SCAN", "program": "dft", "energy_above_hull_meV_per_atom": 111, "band_gap_eV": 0.0, "magnetic_order": "none"}, "notes_on_the_results": {"notes": ["When HSE06 is made self-consistent with spin–orbit coupling, there is still no gap."]}, "run_times": {"this_property": ["HSE06 single point with band energies (14 atoms, 54 k-points, bands at 9 k-points): 6.5 min on 16 vCPUs (AMD EPYC).", "r²SCAN+SOC single point with band energies (14 atoms, 80 k-points, with a search for the band edges over many further k-points): 20 s on 16 vCPUs (AMD EPYC).", "HSE06+SOC single point with band energies (14 atoms, 54 k-points, bands at 2 k-points): 84 min on 16 vCPUs (AMD EPYC).", "Together these used 24 vCPU-hours."]}}